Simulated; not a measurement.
{"subject": "ZnO with In on 2.08% of the Zn sites (8.8×10²⁰ cm⁻³)", "series": ["Dopants on 2.08% of the Zn sites of ZnO (8.8×10²⁰ cm⁻³)", "In on Zn in ZnO"], "host": {"name": "ZnO", "space_group": "P6_3mc", "conventional_vectors_ang": {"a": [3.235, 0.0, 0.0], "b": [-1.618, 2.802, 0.0], "c": [0.0, 0.0, 5.212]}, "about": "Its lattice was relaxed beforehand in our DFT code, with r²SCAN.", "conduction_edge_at": "Γ", "valence_edge_at": "Γ"}, "cell": {"about": "One neutral dopant in a periodic cell with the undoped lattice, so the dopants form an ordered array, all of them substitutional, with no pairs, clusters or compensating defects. It doesn't show whether so much can be dissolved, or how much of it would be active in a real sample. In particular, one neutral dopant can't form a negative DX centre by taking another's electron.", "formula": "Zn47O48In", "nearest_dopants_apart_ang": 10.4, "vectors_ang": [[0.0, 0.0, -10.423], [-9.706, -5.604, 0.0], [-9.706, 5.604, 0.0]]}, "structure": {"method": "r²SCAN in VASP 6.6.1 (our patched build), on a k-mesh of 3×3×3, through Γ, with our own optimiser. PBEsol first relaxed 6 starts with no symmetry in a cell of 72 atoms: the dopant on its site, with its neighbours moved out or in, with a bond broken in either of two ways, and shaken. r²SCAN then relaxed the lowest few there, each with the symmetry that it nearly had, and the best once more with no symmetry and a bond stretched. The lowest, and up to three others that might be lower at this concentration, were then relaxed in this cell. A form with less symmetry is taken only if it's lower by about 0.03 eV. In r²SCAN, a dopant whose valence differs from the replaced atom's began with a moment, and unless one is given lost it, or was lower without it. A hybrid's own relaxation, which wasn't run, might trap a carrier that this leaves free.", "site": "Zn site, beside 4 O", "point_group": "3m", "keeps_the_site's_symmetry": true, "dopant's_move_ang": 0.01, "bonds_ang": ["O 2.063", "O 2.063", "O 2.063", "O 2.078"], "the_replaced_atom's_bonds_ang": ["O 1.971", "O 1.971", "O 1.971", "O 1.978"], "atoms_near_the_dopant_ang": ["In 0.000 0.000 0.000", "O -1.697 -0.979 -0.646", "O 0.000 1.959 -0.646", "O 1.697 -0.979 -0.646", "O 0.000 0.000 2.078", "O 0.000 0.000 -3.150", "Zn -1.656 -0.956 -2.657", "Zn 0.000 1.913 -2.657", "Zn 1.656 -0.956 -2.657", "Zn -1.656 -0.956 2.687", "Zn 0.000 1.913 2.687", "Zn 1.656 -0.956 2.687", "Zn -3.303 0.002 0.022", "Zn 1.650 -2.861 0.022", "Zn -1.650 -2.861 0.022", "Zn 1.653 2.859 0.022", "Zn -1.653 2.859 0.022", "Zn 3.303 0.002 0.022", "O 0.000 -3.715 -0.617", "O 3.217 1.857 -0.617", "O -3.217 1.857 -0.617", "O -3.229 -0.005 1.991", "O 1.619 -2.794 1.991", "O -1.619 -2.794 1.991", "O 1.610 2.799 1.991", "O -1.610 2.799 1.991", "O 3.229 -0.005 1.991"]}, "lattice_strain": {"method": "r²SCAN in VASP 6.6.1 (our patched build): the doped cell's stress, less the undoped cell's and corrected for the plane waves' cutoff and the forces left on its atoms, over the host's stiffness. This is the strain that would free the cell, to first order, averaged over the dopant's orientations. It includes the free carriers' own effect. The bands below are at the undoped lattice, and the gap's further change is the undoped host's under this strain, in r²SCAN.", "known_error": "Against measured lattices, for 17 dopants in Si, Ge, diamond, GaAs, GaSb and two oxides, the median error in the strain over the dopants' density was 0.25 Å³, or 9%, with every sign right, which passed our check. In those oxides, Nb's in SrTiO₃ was 1% too large, and Sn's in In₂O₃ 37% too small. It has no layered host.", "mean_linear_strain_percent": 0.289, "by_axis_percent": {"across c": 0.267, "along c": 0.333}, "linear_strain_over_the_dopants'_density_ang3": 3.28, "gap's_further_change_eV": -0.014}, "bands": {"method": "Each method is a self-consistent run in VASP 6.6.1 (our patched build) on the structure above, with a Gaussian smearing of 0.08 eV and no spin–orbit coupling. Our own script unfolds its orbitals by projecting them on the host's Bloch states. A doped cell's band edge is where most of the weight of the host's edge state has gone, so the dopant's own states may lie in the gap beyond it. Where the dopant splits degenerate states, an edge or valley is the mean of those that fold onto one k-point of the cell. Changes are from the same cell with no dopant, and an edge's own shift is against the mean potential at the cores of the host's atoms beyond the dopant's neighbours. A share on an atom is that of the weight within all the atoms' spheres. Carriers count as free where over half of their orbital (or 35%, if that gives a whole number of them) lies on the host's few states nearest the edge, or nearly all on its nearest dozen, and the edge itself holds some. Two filled orbitals that share one such state evenly count as one. The plane waves reach 430 eV, with the PAW files In_d_GW, O_GW and Zn_GW. The undoped host's Fermi surface for that many carriers comes from fine k-meshes of its primitive cell, in the same method, at 0 K, and gives the rigid bands' values. The unfolded band's shift and slope at one pair of k-points then give the values with the dopant, and those with the same carriers in a uniform background in its place. Those points lie away from the array's Bragg planes, on HSE06's surface for the nearest of 0.5, 1, 2 or 3 carriers in the cell. An ordered array also slows an orbital just by mixing in the host's states that it folds nearby, as a random alloy wouldn't. So the slope is divided by that which the same mixture of up to 14 of the nearest would have in the rigid bands. The Fermi level and the edges keep the array's repulsion between those states, except among nearly level ones, whose mean is taken. The optical mass is ne²/ε₀ωp², with ωp unscreened, so a measured plasma edge lies lower by about √ε∞. It has no enhancement by phonons. None of these functionals has the carriers' dynamical screening, which narrows a real doped crystal's gap, and only the hybrid has part of their exchange. The absorption edge is the lowest vertical transition that the carriers don't block, whether or not it's allowed, with no excitons or band tails. The band that holds no carriers is taken to shift as its edge does. The array folds host states near the conduction edge onto each other, and the dopant's self-consistent potential mixes them. The scattering potential is the root-mean-square matrix element between those that first become nearly level, about 1.05 eV from the edge and 0.60 Å⁻¹ apart, times the cell's volume. Where a second band is nearly level at the same wavevector, the mean includes the element with it too, which may be zero by symmetry. In the Born approximation the rate of scattering between them goes as its square. It isn't a mobility, and says nothing of scattering between other states. It's left out where the dopant mixes them strongly with further levels.", "known_error": "The masses missed our check against measured plasma energies: for 10 pairs of host and dopant, HSE06's median error was 32%, and the meta-GGAs' 19 to 34%. In HSE06, Mo in In₂O₃ got no mass, and counts as a miss. P in Ge was within 1%, Sn in In₂O₃ about 10% too light, C in GaAs 45% too heavy, and Nb in SrTiO₃ 65% too light. Two labs' masses for Al in ZnO themselves differ by a factor of 1.8. The rise of the absorption edge, or of the Fermi level over the valence edge, missed our check: for 10 donors in oxides and GaN, HSE06's was always above the measured one, by a median of 0.24 eV, or 82%, and the meta-GGAs' by 0.23 to 0.29 eV. It had the right order in 39 of the 41 pairs of one lab's samples that differ by over 0.05 eV. The gap's narrowing by carriers missed our check: for Si in β-Ga₂O₃ and Zn in GaAs, HSE06 gave only about 12% of that inferred from measurements, and the meta-GGAs about 5%. In our tests on F in ZnO and Al in Si, a cutoff of 620 eV with finer grids moved the meta-GGAs' change of gap, Fermi level and mass by at most 1%. For Al in 54 atoms of Si, a finer k-mesh moved HSE06's by 3%, 1% and under 1%. The array's shape matters. For 147 dopants in two shapes of cell, scaled to one concentration, r²SCAN's change of gap differed by a median of 0.012 eV (28% of it), and for one in ten by over 0.04 eV, or more than its own size. Between two shapes of cell, for 120 donors and acceptors in r²SCAN, the dopant's effect on the Fermi level differed by a median of 0.006 eV (2% of its depth), and for one in ten by over 0.04 eV (9%). Its effect on the mass differed by under 4% of the mass for nine in ten.", "HSE06, a screened hybrid": {"k_mesh": "2×2×2, shifted off Γ", "spin": "It was run without spin.", "outcome": "Each dopant gives 1 free electron to the host's conduction band, or 8.8×10²⁰ cm⁻³.", "undoped_gap_eV": 2.513, "gap_change_eV": -0.188, "conduction_edge": {"shift_eV": -0.208, "weight_kept_percent": 98, "on_the_dopant_percent": 4.8}, "valence_edge": {"shift_eV": -0.02, "weight_kept_percent": 97, "on_the_dopant_percent": 0.1}, "free_electrons": {"with_the_dopant": {"fermi_level_above_the_conduction_edge_eV": 1.008, "fermi_level_above_the_valence_edge_eV": 3.333, "absorption_edge's_rise_eV": 0.936, "optical_mass_in_electron_masses": 0.416, "unscreened_plasma_energy_eV": 1.71}, "undoped_in_a_uniform_background": {"gap_change_eV": -0.105, "fermi_level_above_the_conduction_edge_eV": 1.038, "absorption_edge's_rise_eV": 1.049, "optical_mass_in_electron_masses": 0.411, "unscreened_plasma_energy_eV": 1.72}, "undoped_with_rigid_bands": {"fermi_level_above_the_conduction_edge_eV": 1.011, "absorption_edge's_rise_eV": 1.127, "optical_mass_in_electron_masses": 0.419, "optical_mass_by_axis": {"across c": 0.425, "along c": 0.408}, "unscreened_plasma_energy_eV": 1.7, "states_at_the_fermi_level_per_eV_cm3": 1.7e+21}}, "band_at_the_fermi_surface": {"slope_over_the_undoped_band's": 1.01, "with_only_the_seven_nearest_put_down_to_the_array": 1.0, "with_the_array's_own_slowing": 0.95, "weight_kept_percent": 93, "on_the_dopant_percent": 6.7, "mostly_in_its_shell": "s", "on_the_replaced_atom_when_undoped_percent": 1.0}, "scattering_potential_for_electrons_eV_ang3": 130.0}, "r²SCAN, a meta-GGA": {"k_mesh": "3×3×3, through Γ", "spin": "It was run without spin.", "outcome": "Each dopant gives 1 free electron to the host's conduction band, or 8.8×10²⁰ cm⁻³.", "undoped_gap_eV": 1.232, "gap_change_eV": -0.099, "conduction_edge": {"shift_eV": -0.114, "weight_kept_percent": 98, "on_the_dopant_percent": 5.0}, "valence_edge": {"shift_eV": -0.015, "weight_kept_percent": 96, "on_the_dopant_percent": 0.1}, "free_electrons": {"with_the_dopant": {"fermi_level_above_the_conduction_edge_eV": 1.04, "fermi_level_above_the_valence_edge_eV": 2.173, "absorption_edge's_rise_eV": 1.052, "optical_mass_in_electron_masses": 0.444, "unscreened_plasma_energy_eV": 1.65}, "undoped_in_a_uniform_background": {"gap_change_eV": -0.018, "fermi_level_above_the_conduction_edge_eV": 1.064, "absorption_edge's_rise_eV": 1.157, "optical_mass_in_electron_masses": 0.436, "unscreened_plasma_energy_eV": 1.67}, "undoped_with_rigid_bands": {"fermi_level_above_the_conduction_edge_eV": 1.06, "absorption_edge's_rise_eV": 1.171, "optical_mass_in_electron_masses": 0.437, "optical_mass_by_axis": {"across c": 0.443, "along c": 0.424}, "unscreened_plasma_energy_eV": 1.67, "states_at_the_fermi_level_per_eV_cm3": 1.7e+21}, "rigid_bands'_change_with_spin_orbit_coupling": {"fermi_level's_depth_eV": 0.0, "optical_mass_percent": 0}}, "band_at_the_fermi_surface": {"slope_over_the_undoped_band's": 0.98, "with_only_the_seven_nearest_put_down_to_the_array": 0.98, "with_the_array's_own_slowing": 0.94, "weight_kept_percent": 93, "on_the_dopant_percent": 6.7, "mostly_in_its_shell": "s", "on_the_replaced_atom_when_undoped_percent": 0.9}, "scattering_potential_for_electrons_eV_ang3": 110.0}, "TASK, a meta-GGA made for band gaps": {"k_mesh": "3×3×3, through Γ", "spin": "It was run without spin.", "outcome": "Each dopant gives 1 free electron to the host's conduction band, or 8.8×10²⁰ cm⁻³.", "undoped_gap_eV": 2.066, "gap_change_eV": -0.144, "conduction_edge": {"shift_eV": -0.157, "weight_kept_percent": 98, "on_the_dopant_percent": 5.1}, "valence_edge": {"shift_eV": -0.013, "weight_kept_percent": 96, "on_the_dopant_percent": 0.1}, "free_electrons": {"with_the_dopant": {"fermi_level_above_the_conduction_edge_eV": 0.952, "fermi_level_above_the_valence_edge_eV": 2.874, "absorption_edge's_rise_eV": 0.922, "optical_mass_in_electron_masses": 0.439, "unscreened_plasma_energy_eV": 1.66}, "undoped_in_a_uniform_background": {"gap_change_eV": -0.045, "fermi_level_above_the_conduction_edge_eV": 0.987, "absorption_edge's_rise_eV": 1.056, "optical_mass_in_electron_masses": 0.431, "unscreened_plasma_energy_eV": 1.68}, "undoped_with_rigid_bands": {"fermi_level_above_the_conduction_edge_eV": 0.979, "absorption_edge's_rise_eV": 1.094, "optical_mass_in_electron_masses": 0.432, "optical_mass_by_axis": {"across c": 0.439, "along c": 0.419}, "unscreened_plasma_energy_eV": 1.68, "states_at_the_fermi_level_per_eV_cm3": 1.7e+21}}, "band_at_the_fermi_surface": {"slope_over_the_undoped_band's": 0.98, "with_only_the_seven_nearest_put_down_to_the_array": 0.98, "with_the_array's_own_slowing": 0.92, "weight_kept_percent": 91, "on_the_dopant_percent": 7.6, "mostly_in_its_shell": "s", "on_the_replaced_atom_when_undoped_percent": 1.0}, "scattering_potential_for_electrons_eV_ang3": 130.0}, "LAK, a meta-GGA made for gaps and bonding": {"k_mesh": "3×3×3, through Γ", "spin": "It was run without spin.", "outcome": "Each dopant gives 1 free electron to the host's conduction band, or 8.8×10²⁰ cm⁻³.", "undoped_gap_eV": 1.462, "gap_change_eV": -0.092, "conduction_edge": {"shift_eV": -0.108, "weight_kept_percent": 98, "on_the_dopant_percent": 5.1}, "valence_edge": {"shift_eV": -0.015, "weight_kept_percent": 96, "on_the_dopant_percent": 0.1}, "free_electrons": {"with_the_dopant": {"fermi_level_above_the_conduction_edge_eV": 1.001, "fermi_level_above_the_valence_edge_eV": 2.37, "absorption_edge's_rise_eV": 1.019, "optical_mass_in_electron_masses": 0.445, "unscreened_plasma_energy_eV": 1.65}, "undoped_in_a_uniform_background": {"gap_change_eV": -0.006, "fermi_level_above_the_conduction_edge_eV": 1.026, "absorption_edge's_rise_eV": 1.131, "optical_mass_in_electron_masses": 0.437, "unscreened_plasma_energy_eV": 1.67}, "undoped_with_rigid_bands": {"fermi_level_above_the_conduction_edge_eV": 1.024, "absorption_edge's_rise_eV": 1.136, "optical_mass_in_electron_masses": 0.438, "optical_mass_by_axis": {"across c": 0.443, "along c": 0.427}, "unscreened_plasma_energy_eV": 1.67, "states_at_the_fermi_level_per_eV_cm3": 1.7e+21}}, "band_at_the_fermi_surface": {"slope_over_the_undoped_band's": 0.98, "with_only_the_seven_nearest_put_down_to_the_array": 0.98, "with_the_array's_own_slowing": 0.93, "weight_kept_percent": 93, "on_the_dopant_percent": 7.0, "mostly_in_its_shell": "s", "on_the_replaced_atom_when_undoped_percent": 0.9}, "scattering_potential_for_electrons_eV_ang3": 110.0}, "agreement": "The methods agree on the number of free carriers. At the undoped lattice the gap narrows in HSE06, r²SCAN, TASK and LAK. Against the rigid bands', the optical mass changes by no more than 8% in HSE06, r²SCAN, TASK and LAK."}, "run_times": ["PBEsol relaxation of a doped cell in VASP, 6 runs (72 atoms): 378 to 719 s each on 8 vCPUs (AMD EPYC, Intel Xeon).", "r²SCAN relaxation of a doped cell in VASP, 4 runs (72 to 96 atoms): 1,307 to 3,212 s each on 32 vCPUs (AMD EPYC).", "r²SCAN bands of the doped cell in VASP (96 atoms): 944 s on 32 vCPUs (AMD EPYC).", "r²SCAN bands of the undoped cell in VASP (96 atoms): 664 s on 32 vCPUs (AMD EPYC).", "r²SCAN bands of the undoped cell with carriers in a uniform background in VASP (96 atoms): 846 s on 32 vCPUs (AMD EPYC).", "TASK bands of the doped cell in VASP (96 atoms): 1,441 s on 32 vCPUs (AMD EPYC).", "TASK bands of the undoped cell in VASP (96 atoms): 1,267 s on 32 vCPUs (AMD EPYC).", "TASK bands of the undoped cell with carriers in a uniform background in VASP (96 atoms): 1,005 s on 32 vCPUs (AMD EPYC).", "LAK bands of the doped cell in VASP (96 atoms): 1,685 s on 32 vCPUs (AMD EPYC).", "LAK bands of the undoped cell in VASP (96 atoms): 598 s on 32 vCPUs (AMD EPYC).", "LAK bands of the undoped cell with carriers in a uniform background in VASP (96 atoms): 1,056 s on 32 vCPUs (AMD EPYC).", "HSE06 bands of the doped cell in VASP (96 atoms): 15,002 s on 32 vCPUs (AMD EPYC).", "HSE06 bands of the undoped cell in VASP (96 atoms): 7,174 s on 32 vCPUs (AMD EPYC).", "HSE06 bands of the undoped cell with carriers in a uniform background in VASP (96 atoms): 9,400 s on 32 vCPUs (AMD EPYC).", "r²SCAN stress of the doped cell in VASP (96 atoms): 2,819 s on 32 vCPUs (AMD EPYC).", "r²SCAN stress of the undoped cell in VASP (96 atoms): 1,824 s on 32 vCPUs (AMD EPYC)."]}